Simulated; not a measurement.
{"title": "Diffusion of Na through NiSi₂, by Si vacancies", "series": ["Guests in NiSi₂, on the Si site", "Na in silicides, on a non-metal's site"], "method": "Plane-wave PAW DFT in our DFT code, in a neutral periodic cell of the ideal crystal, of fixed size, at 0 K, with no zero-point energy or spin–orbit coupling. The learned potential PET-MAD-S 1.6 proposed starting structures, and gives none of the values. r²SCAN relaxed them with quicker settings: a 2×2×2 k-mesh, a smearing of 0.2 eV, coarser grids, larger cores for a host's late metals, and plane waves that fade out around 390 eV. r²SCAN's energies are single points at those structures, on a 5×5×5 mesh (interpolated from a coarser one) with that cutoff at 510 eV and a search for lower electronic and magnetic states, and are extrapolated from a smearing of 0.1 eV to none. PBEsol, RPBE and optB86b-vdW gave single points on the coarse mesh, with spin only where r²SCAN has moments and with those structures stretched to each one's own lattice, and take r²SCAN's correction for the mesh.", "search": "The potential found 7 forms and tried 34 paths between them. r²SCAN then made 8 relaxations, screened the saddles that could matter by single points, and made 2 climbing-image elastic bands, from bent starts. No saddle's vibrations were calculated. The search allows one vacancy, within 4.9 Å of the guest, and at most one host atom on a wrong site, so it leaves out clusters of vacancies. This is diffusion through the perfect lattice, while in a real film grain boundaries are often much faster.", "definitions": "The migration barrier is the highest saddle of the lowest path found on which the guest can travel without end, over the defect's lowest form. The pair has to travel as a whole, so the vacancy must also get round the guest, or leave it and come back. A binding energy is positive where the two attract. The activation energies are the highest saddle over the lone guest on its site, with and without the cost of making the vacancy, and hold at low temperature while few guests are paired. But where a vacancy costs less than the binding energy, most guests on these sites are paired in equilibrium, so the one with equilibrium vacancies counts from the pair, and equals the migration barrier. Clusters aren't allowed for. A guest that prefers another sort of site has to pay that difference too. A removed host atom goes to a reservoir at either of two limits. Each is where the host meets that pure element (face-centred cubic Ni; diamond-cubic Si) or, if that comes first, where the other element's vacancies cost nothing. Each method has its own limits, which are named as in r²SCAN. These are outer bounds, which ignore antisites, the host's other compounds and any that the guest would form. A relaxation volume is by how much the defect would swell a free crystal, and directions are on the conventional cell's three axes.", "known_errors": "Against measurements, the main method's activation energies with equilibrium vacancies, taken at a pure element's chemical potential or midway between the two and not at these records' narrower limits, were 51% off on average (2.25 eV, and at worst 101% too high, for Mo in MoSi₂) for 10 cases in TiC, ZrC, NbC, NiAl, MoSi₂, TiSi₂, CoSi₂ and TiN, and 9 were too high. That misses our mark for the values. The other functionals erred alike. The cell's size and the search's limits explain a part. The rest, which wasn't tested, is probably that real samples are off stoichiometry, and diffuse by clusters of defects or along boundaries. So diffusion in a real film may be many decades faster. The barrier wasn't checked apart from the other terms. In tests, a final mesh 1.6 times as dense moved 9 barriers by 0.01 eV on average (0.4% of their size, and 0.03 eV at most), and 21 vacancies' formation energies by 0.03 eV on average (1.4% of their size, and 0.13 eV at most). Cells of twice the size moved 14 barriers by 0.09 eV on average (3.0% of their size, and 0.39 eV at most), and 12 vacancies' formation energies by 0.07 eV on average (2.3% of their size, and 0.29 eV at most). VASP in our DFT code's place moved 7 barriers by 0.01 eV on average (0.3% of their size, and 0.02 eV at most), and 4 vacancies' formation energies by 0.01 eV on average (0.3% of their size, and 0.02 eV at most). The search can miss a lower path or form. Of 53 routes that a test searched again, twice as hard and with other potentials, 4 ended with a saddle or a resting form over 0.1 eV lower, and 2 with one that much higher, by up to 23% of the barrier. Binding energies are less sure in proportion. The denser mesh moved 7 of them by 0.03 eV on average (9% of their size, and 0.06 eV at most), and the larger cells moved 10 by 0.04 eV (10%, and 0.14 eV at most).", "host": {"name": "NiSi₂", "structure": "fluorite", "space_group": "Fm-3m (225)", "r²SCAN lattice constants, Å": [5.386, 5.386, 5.386], "r²SCAN bulk modulus, GPa": 161, "supercell": "192 sites, at least 15.23 Å from their images", "formation energy, eV per atom": {"r²SCAN": -0.35, "PBEsol": -0.45, "RPBE": -0.31, "optB86b-vdW": -0.33}, "r²SCAN mean Bader charges, e": {"Ni": -0.97, "Si": 0.49}, "r²SCAN chemical potentials, in eV from the pure elements'": {"Ni-rich (where Si vacancies cost nothing)": {"Ni": -0.71, "Si": -0.17}, "Si-rich": {"Ni": -1.05, "Si": 0.0}}}, "values": {"migration barrier, eV": {"r²SCAN": 1.48, "PBEsol": 1.39, "RPBE": 1.4, "optB86b-vdW": 1.32}, "vacancy's formation energy, eV": {"against pure Si": {"r²SCAN": 0.17, "PBEsol": 0.71, "RPBE": 0.59, "optB86b-vdW": 0.56}, "Ni-rich (where Si vacancies cost nothing)": {"r²SCAN": 0.0, "PBEsol": 0.03, "RPBE": 0.12, "optB86b-vdW": 0.07}, "Si-rich": {"r²SCAN": 0.17, "PBEsol": 0.71, "RPBE": 0.59, "optB86b-vdW": 0.56}}, "activation energy with equilibrium vacancies, eV": {"Ni-rich (where Si vacancies cost nothing)": {"r²SCAN": 1.48, "PBEsol": 1.39, "RPBE": 1.4, "optB86b-vdW": 1.32}, "Si-rich": {"r²SCAN": 1.59, "PBEsol": 2.02, "RPBE": 1.8, "optB86b-vdW": 1.8}}, "binding energy of the lowest pair, eV": {"r²SCAN": 0.06, "PBEsol": 0.07, "RPBE": 0.19, "optB86b-vdW": 0.08}, "activation energy at a fixed concentration of vacancies, eV": {"r²SCAN": 1.42, "PBEsol": 1.31, "RPBE": 1.22, "optB86b-vdW": 1.24}, "r²SCAN binding energy of a pair 4.66 Å apart, partly with the quicker settings, eV": -0.2, "the path's highest hop that moves the guest": {"in which": "an atom of Si moves 2.55 Å and the guest moves 1.33 Å", "its top over the lowest pair, eV": {"r²SCAN": 1.48, "PBEsol": 1.39, "RPBE": 1.4, "optB86b-vdW": 1.32}}, "directions": "That barrier is for travel in all three dimensions.", "agreement": "r²SCAN, PBEsol, RPBE and optB86b-vdW put the migration barrier from 1.32 to 1.48 eV, a spread of 11% of r²SCAN's value."}, "rates": {"about": "Each is log₁₀ of a rate in s⁻¹, as ν exp(−E/kT) with that functional's energy. ν is 5.6 THz, the frequency in a sine-shaped well of the limiting hop's r²SCAN height, length and mass. That leaves out the entropy and the number of equivalent hops, which can add two or more decades, and an error of 0.1 eV is 0.75 decades at 400 °C.", "one pair's passages over the highest saddle": {"100 °C": {"r²SCAN": -7.2, "PBEsol": -6.0, "RPBE": -6.2, "optB86b-vdW": -5.0}, "400 °C": {"r²SCAN": 1.7, "PBEsol": 2.4, "RPBE": 2.3, "optB86b-vdW": 2.9}, "800 °C": {"r²SCAN": 5.8, "PBEsol": 6.2, "RPBE": 6.2, "optB86b-vdW": 6.6}}}, "the lowest form, in r²SCAN": {"form": "The guest lies off the sites, 1.34 Å from the nearest. Empty sites: Si (1.3 Å from the guest), Si (1.4 Å from the guest).", "guest's nearest atoms' distances, Å": {"Ni": [2.34, 2.34], "Si": [2.97, 2.97, 2.97, 2.97, 2.97, 2.97, 2.97, 2.98]}, "guest's Bader charge, e": 0.79, "guest's Bader volume, Å³": 7.6, "guest's moment, μB": 0.0, "relaxation volume, Å³": -3.9, "atoms around the guest (x y z from it, Å)": "Ni -0.01 -1.66 1.66; Ni -0.01 1.66 -1.66; Si 1.32 2.66 -0.06; Si 1.32 -0.06 2.66; Si 1.32 -2.66 0.06; Si 1.32 0.06 -2.66; Si -1.33 2.66 -0.06; Si -1.33 -2.66 0.06; Si -1.33 0.06 -2.66; Si -1.33 -0.06 2.66; Ni 2.66 -1.38 -1.38; Ni 2.66 1.38 1.38; Ni -2.68 1.38 1.38; Ni -2.68 -1.38 -1.38"}, "the highest saddle, in r²SCAN": {"on a hop in which": "an atom of Si moves 2.55 Å and the guest moves 1.33 Å", "guest's nearest atoms' distances, Å": {"Ni": [2.45, 2.46, 2.6, 2.63], "Si": [2.69, 2.73, 2.74, 2.76, 2.86, 2.9]}, "guest's Bader charge, e": 0.76, "guest's Bader volume, Å³": 6.9, "guest's moment, μB": 0.0, "relaxation volume, Å³": -1.1, "atoms around the guest (x y z from it, Å)": "Ni 1.59 1.09 -1.52; Ni -1.62 1.03 1.54; Ni -1.40 -1.68 -1.40; Ni 1.43 -1.66 1.45; Si 0.05 -0.26 -2.68; Si 2.72 -0.26 0.02; Si -2.72 -0.30 0.03; Si -0.01 -0.21 2.75; Si -0.12 2.50 1.37; Si 0.02 -2.90 0.04"}, "path": {"about": "Energies here are r²SCAN's with the quicker settings, over form A, which is the lowest with the final ones. These hops can be repeated without end, and each round advances the guest by 1.9 Å along [1 0 -1] on average.", "forms": {"A": {"energy, eV": 0.0, "form": "The guest lies off the sites, 1.34 Å from the nearest. Empty sites: Si (1.3 Å from the guest), Si (1.4 Å from the guest)."}, "B": {"energy, eV": 0.38, "form": "The guest is on a site of Si, 0.01 Å from its centre. Empty site: Si (3.8 Å from the guest)."}}, "hops": [{"from": "A", "to": "B", "in which": "an atom of Si moves 2.55 Å and the guest moves 1.33 Å", "top, eV": 1.47}, {"from": "B", "to": "A", "in which": "an atom of Si moves 2.55 Å and the guest moves 1.33 Å", "top, eV": 1.47}]}, "run_times": ["r²SCAN relaxation of the perfect supercell, in our DFT code (192 atoms): 103 s on 16 vCPUs (AMD EPYC).", "r²SCAN single points at the full cutoff, on the fine mesh with a search for lower electronic states, and on the coarse mesh, in our DFT code, 5 runs (191 to 192 atoms): 66 to 71 s each on one H100.", "single points in PBEsol, RPBE, optB86b-vdW, in our DFT code, 4 runs (191 to 192 atoms): 13 to 22 s each on one H100.", "relaxations of a reference crystal or molecule in each functional, in our DFT code, 8 runs (1 to 8 atoms): 6 to 19 s each on 8 vCPUs (AMD EPYC).", "a search for forms and paths with the learned potential PET-MAD-S 1.6, which only proposes structures (191 atoms): 967 s on 16 vCPUs (AMD EPYC).", "a stretch of the search for the lowest path, which is many r²SCAN relaxations and elastic bands, in our DFT code (191 atoms): 70 s on one H100.", "a search for single sites' forms with the learned potential PET-MAD-S 1.6, which only proposes structures, 2 runs (191 to 192 atoms): 205 to 417 s each on 8 vCPUs (AMD EPYC).", "r²SCAN relaxations of one site, in our DFT code, 2 runs (191 to 192 atoms): 137 to 251 s each on 8 vCPUs (AMD EPYC, AMD EPYC 9755)."]}